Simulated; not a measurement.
{"formula": "AuInS", "space_group": "P2_1/c", "property": "orbital make-up of the electronic states", "method": {"name": "r²SCAN, with Löwdin's projections of the states", "program": "our DFT code", "known_error": "In our tests on 61 crystals, our DFT code and VASP agreed within 0.05 eV on a centre and 1 point on a share nine times in ten, but another choice of orbitals often changes a share by 10 to 60% of itself, and typically moves a centre by 0.1 eV, or by 0.3 for an early metal's d and 0.7 for a metal's p."}, "notes": ["Our DFT code projects the states on free atoms' orbitals, made orthogonal by Löwdin's method, and our own script averages over energy, so counts and shares are approximate.", "A shell's centre is the mean energy of the middle 80% of its filled states, over all its element's atoms, and its marks are the means around their 10% and 90% points. Its count includes its share of the bonds, so a formally empty shell has one too.", "Energies are from the valence-band top, and states are counted down to −12 eV, or −17 for In 5s, In 5p and S 3p. A shell may have gaps between its marks, so its centre is a mean and needn't be a level. Weight in a distant band can pull a mark far out, and the centre too.", "The shares of the highest filled and the lowest empty state are means over any states that are degenerate with them. Those within 0.3 eV can differ, since a flatter band nearby can outweigh that state.", "The rest of the states lies in shells that aren't named, such as most elements' outer s, or in no orbital, as between the atoms. Most metals' empty p shells aren't projected on, so their neighbours' counts and shares take in part of that weight.", "These states are calculated without spin–orbit coupling, which would split Au 5d and In 5p.", "The remaining notes are on the crystal's structure and ground state.", "The gap in r²SCAN is typically 20 to 30% too narrow, by our tests."], "structure": {"cell": {"a": 6.608, "b": 6.419, "c": 7.206, "beta": 114.58}, "sites": [["Au", "4e", 0.2342, 0.2417, 0.2561], ["In", "4e", 0.3674, 0.6139, 0.1963], ["S", "4e", 0.1397, 0.6263, 0.8017]], "relaxed_in": "r²SCAN", "starting_structure": "a calculated one from the Alexandria database"}, "values": {"filled_shells": {"Au 5d": {"electrons_per_atom": 9.5, "centre_eV": -3.76, "lower_mark_eV": -5.3, "upper_mark_eV": -2.3}, "In 5s": {"electrons_per_atom": 1.2, "centre_eV": -5.07, "lower_mark_eV": -8.4, "upper_mark_eV": -1.6}, "In 5p": {"electrons_per_atom": 1.7, "centre_eV": null, "lower_mark_eV": null, "upper_mark_eV": -0.6}, "S 3p": {"electrons_per_atom": 4.7, "centre_eV": -3.13, "lower_mark_eV": -6.0, "upper_mark_eV": -0.8}}, "shares_within_0.3_eV_of_the_valence_band_top_percent": {"S 3p": 49, "In 5p": 28, "Au 5d": 8, "In 5s": 3, "the rest": 12}, "shares_within_0.3_eV_of_the_conduction_band_bottom_percent": {"In 5p": 33, "In 5s": 21, "S 3p": 13, "Au 5d": 12, "the rest": 21}, "shares_of_the_highest_filled_state_percent": {"S 3p": 53, "In 5p": 27, "Au 5d": 7, "In 5s": 3, "the rest": 10}, "shares_of_the_lowest_empty_state_percent": {"In 5p": 29, "In 5s": 22, "Au 5d": 15, "S 3p": 6, "the rest": 27}}, "ground_state": {"method": "r²SCAN", "program": "our DFT code", "energy_above_hull_meV_per_atom": 42, "magnetic_order": "none"}, "notes_on_the_results": {"notes": ["Part of In 5p lies far down, among the s bands, which pull its lower mark down to −10.9 eV, and can pull its centre too, which comes out at −3.41 eV, so neither is given as a value."]}, "run_times": {"this_property": ["Our DFT code, r²SCAN single point with density of states (12 atoms, 4×4×4 k-mesh, 9×9×9 k-mesh for the density of states): 27 s on 16 vCPUs (AMD EPYC)."]}}